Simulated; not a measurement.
{"material": "amorphous Hf₅₉Al₄₁ oxynitride with 49% N", "nominal_atomic_percent": {"Al": 16.79, "Hf": 24.16, "N": 28.93, "O": 30.11}, "how_its_cells_were_made": "The learned potential PET-MAD-S 1.6 cooled 6 melts of about 100 atoms (starting temperature 4100 to 4500 K) at 91 to 99 K/ps, with its pressure corrected to DFT's, to 45% of their starting temperature, and then to 300 K in a few ps. VASP, in r²SCAN+rVV10 without spin, then relaxed each glass's atoms and volume at 0 K. Springs kept the hot anions from pairing. So fast a quench leaves more disorder than a real glass has, and the composition may really crystallise or unmix.", "cell": "Number 1 of 6. One cell's values scatter about the glass's.", "atoms_in_the_cell": {"Al": 17, "Hf": 24, "N": 29, "O": 30}, "structure": {"method": "A learned potential's quench, last relaxed in r²SCAN+rVV10 by our DFT code.", "cubic_cell_side_angstrom": 10.645, "positions_angstrom": {"Al": [[2.72, 5.71, 5.29], [5.43, 3.48, 8.6], [7.5, 1.75, 8.74], [10.28, 4.26, 1.2], [0.38, 10.07, 2.24], [2.3, 3.21, 9.71], [10.22, 3.6, 8.43], [9.78, 6.29, 9.2], [0.5, 1.82, 0.48], [1.89, 5.19, 7.75], [4.61, 7.93, 4.1], [6.04, 10.32, 3.52], [9.25, 8.85, 7.88], [5.01, 1.68, 5.96], [9.41, 1.04, 6.83], [6.59, 7.55, 1.61], [5.21, 5.04, 3.12]], "Hf": [[4.76, 2.14, 0.74], [9.45, 7.1, 1.92], [6.25, 9.43, 9.58], [2.62, 2.96, 2.91], [7.02, 6.68, 4.67], [10.06, 6.34, 5.9], [0.56, 9.98, 9.65], [8.92, 9.34, 4.54], [7.22, 4.6, 0.23], [10.38, 1.91, 3.96], [3.23, 0.04, 4.07], [6.82, 6.25, 8.01], [1.62, 6.67, 2.89], [3.64, 0.56, 8.88], [3.93, 8.92, 0.93], [6.47, 9.45, 6.41], [8.33, 0.03, 1.32], [7.43, 3.67, 6.08], [3.91, 5.2, 0.3], [3.62, 8.33, 7.16], [0.94, 9.87, 6.51], [1.74, 7.14, 10.12], [7.29, 3.03, 3.21], [2.02, 2.48, 6.19]], "N": [[4.05, 2.6, 9.4], [8.16, 5.48, 9.25], [10.31, 0.23, 0.66], [8.83, 2.59, 7.71], [5.03, 9.85, 7.93], [8.19, 10.54, 6.06], [0.44, 8.25, 2.51], [2.91, 3.46, 0.92], [5.56, 7.97, 0.17], [4.69, 0.02, 10.61], [2.69, 9.46, 5.57], [8.04, 5.79, 6.34], [10.48, 8.03, 9.24], [7.45, 8.37, 8.08], [9.49, 0.13, 3.17], [2.87, 6.76, 1.2], [10.08, 10.51, 8.08], [10.63, 5.37, 7.76], [6.69, 4.71, 4.18], [2.42, 5.16, 9.5], [0.39, 1.09, 5.8], [5.3, 7.61, 5.96], [8.07, 8.75, 1.53], [6.97, 8.9, 4.29], [5.59, 6.83, 3.0], [10.12, 8.36, 6.19], [4.45, 9.43, 2.93], [8.81, 2.95, 4.55], [5.58, 4.0, 1.58]], "O": [[1.3, 3.09, 8.07], [5.24, 0.12, 5.11], [1.56, 0.49, 3.03], [2.13, 9.94, 8.17], [8.94, 7.06, 3.99], [0.04, 5.43, 2.49], [8.56, 3.59, 1.47], [1.99, 9.16, 0.29], [2.46, 6.68, 6.86], [0.48, 2.75, 2.02], [3.31, 7.79, 9.12], [3.58, 1.5, 7.05], [6.18, 2.46, 4.92], [7.61, 0.35, 9.9], [10.37, 5.93, 0.22], [2.79, 4.34, 6.42], [7.68, 6.16, 1.41], [6.17, 2.02, 7.49], [5.51, 5.17, 9.61], [1.25, 3.19, 4.43], [6.68, 2.82, 9.89], [1.0, 5.85, 4.8], [3.08, 7.11, 4.23], [1.78, 1.32, 10.01], [10.58, 3.3, 10.24], [3.5, 4.67, 3.68], [3.95, 1.5, 2.42], [6.77, 0.96, 2.44], [3.46, 2.0, 4.75], [5.88, 4.52, 7.23]]}}, "density": {"method": "The volume that VASP's r²SCAN+rVV10 gave after the learned potential's quench.", "known_error": "It was 4% from the measured density (root mean square) in 45 oxide glasses and dense films.", "g_per_cm3": 7.75}, "thermal_conductivity": {"method": "Calculated by the harmonic theory of Allen and Feldman, in r²SCAN+rVV10 without spin, by our plane-wave PAW DFT code. That relaxed the cell's atoms again at its volume, to 0.003 eV/Å, and found its force constants by perturbation theory, at 500 eV and Γ. They were interpolated to 4×4×4 wavevectors, with the long-ranged forces of the Born charges. A mode's diffusivity sums its couplings to the others by the heat flux, and we gave that sum's delta function a Gaussian's standard deviation of 1.3 meV, which is four spacings of the lower half of the modes. The modes have Bose–Einstein statistics, and the structure is frozen at every temperature. Anharmonicity, the long free paths of sound waves, any electrons' heat and a film's interfaces are left out.", "known_error": "It usually reads low, and it failed its check on films. For about 55 bulk oxide glasses at room temperature, it gave a median 0.8 of the measured value, and 0.65 to 1.1 for eight in ten. About a quarter of those were measured as diffusivities, which we multiplied by our own heat capacities. For 19 oxide and nitride films the median was 0.8 too, but that range was 0.5 to 1.6, and it predicted the changes between one laboratory's films no better than assuming none. In–Zn and In–Ga–Zn oxides read 0.45 to 0.75, and no oxide of Hf or Zr could be checked. Other temperatures are nearly unchecked, and the cold values can be much lower still, as Si₃N₄'s was at 100 K.", "cautions": ["Some of these results are doubtful; see the notes after them."], "at_300_k_w_per_m_k": 0.807, "along_x_y_and_z_at_300_k_w_per_m_k": [0.807, 0.788, 0.825], "by_temperature_w_per_m_k": {"100 K": 0.35, "150 K": 0.501, "200 K": 0.629, "250 K": 0.73, "300 K": 0.807, "400 K": 0.907, "500 K": 0.965, "600 K": 1.0}, "notes_on_the_results": {"cautions": ["In this cell, the Bragg reflections are near or over our limit for a glass, so there may be some crystalline order."]}}, "dielectric_response": {"method": "Perturbation theory in r²SCAN+rVV10 by our DFT code, on a shifted 2×2×2 mesh, with the ions' part from the harmonic modes at Γ. One soft mode can dominate that part in a cell.", "known_error": "These weren't themselves checked against measurements. In 356 oxide cells both constants were a median 2% above those of a method in VASP, whose static constant erred by about 25% against measured oxides. That one was 1.6 to 1.8 times too high for five of nine films with much La or Zr, and only 0.4 to 0.6 of the four highest measured constants, those of Nb₂O₅, SrTa₂O₆, LaLuO₃ and a bismuth borate.", "electronic_dielectric_constant": 5.17, "static_dielectric_constant": 18.8, "mean_born_charges_e": {"Al": 2.93, "Hf": 4.66, "N": -3.02, "O": -2.47}}, "run_times": ["r²SCAN+rVV10 relaxation, perturbation theory with a field and Allen–Feldman sums in our DFT code (100 atoms): 743 s on 16 vCPUs (AMD EPYC)."]}